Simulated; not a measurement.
{"material": "Cu(111) on HfO₂(110) (polar orthorhombic hafnia structure)", "family": "metal films on oxides and halides", "design": {"metal": "Cu(111)", "substrate": "o-HfO2(110)"}, "interface": "Cu(111) on HfO₂(110) (polar orthorhombic hafnia structure)", "metal_structure": "fcc", "model": "A clean film on a clean face, at 0 K. It is strained to a common cell with at least six of its atoms to a layer, and never to a smaller one or a multiple of that, even where the two lattices match, so it usually meets the face at many different sites. The work of adhesion is the work to part them, or twice the metal's surface energy if that is less. The contact angle follows from it by the Young–Dupré equation.", "method": "r²SCAN+rVV10 with PAW at 450 eV, in the DFT code. The learned potential PET-MAD searched for the face's reconstruction and the film's placing, and DFT relaxed the lowest that it found, with the ceramic's lower half held and the film's outer layers rigid. There is no dipole correction. Each material's crystal and surface energy, and an insulator's band edges, were calculated once beforehand, and aren't among this design's timed runs.", "check_against_measurements": {"summary": "The work of adhesion was compared with published wetting, mostly read at second hand (Harding 1970, Ogino 1973, Li 1992, Gladkikh 2015, and others). Nearly all is of liquid drops, whose works were divided by 0.78, the median ratio of the liquids' measured tensions to the calculated surface energies. On 46 pairs, changes were 0.73 J/m² off, against 0.84 for predicting none, but changes of substrate alone were no better than predicting none, and Fe, Co and Ni on silica came out about 1 J/m² too low. So the least change is supported only for a change of metal. A single contact angle, fitted to all pairs, does better, at 0.60. Pairs that reacted in the laboratory were left out, though some are allowed here, such as Ti on MgO. The angle was not scored, and the height and the barrier are unchecked. Three pairs that were found later, on Y₂O₃ and BaTiO₃, were missed by 0.4 to 0.6 J/m², and leave those figures nearly as they are. Only 16 of the listed crystals were compared, so the rest are unchecked, as are films of Sb, Bi and compounds.", "properties": {"work of adhesion": {"bar": "missed, with an error in a change of 0.73 J/m² where at most 0.45 was allowed, and 73% of signs right where 80% were needed", "least_change_taken_as_resolved": "0.8 J/m²"}}, "failed": {"a work of adhesion's change between two substrates": "an error in a change of 0.68 J/m², against a bar of 0.45 and 0.60 for predicting no change"}}, "work_of_adhesion_J_per_m2": 1.3, "work_to_part_J_per_m2": 1.3, "work_to_part_before_sides_relax_J_per_m2": 1.64, "work_to_part_by_PET_MAD_J_per_m2": 0.96, "given_back_as_sides_relax_J_per_m2": {"film": 0.13, "ceramic": 0.21}, "contact_angle_degrees": 107, "metal_surface_energy_J_per_m2": 1.85, "ceramic_surface_energy_mean_of_both_faces_J_per_m2": 2.02, "first_layer_above_highest_ceramic_atom_angstrom": 2.06, "first_layer_to_nearest_ceramic_atom": {"Cu–O": {"least_angstrom": 2.01, "mean_angstrom": 2.61, "film_atoms": 20, "film_atoms_near_the_least": 8, "near_means_within_angstrom": 0.35}, "Cu–Hf": {"least_angstrom": 2.67, "mean_angstrom": 3.08, "film_atoms": 20, "film_atoms_near_the_least": 9, "near_means_within_angstrom": 0.35}}, "in_the_top_angstrom_of_a_cell_of_the_bare_face": "4 O and 2 Hf", "area_angstrom2": 109.7, "film_principal_strains": [0.0018, -0.0028], "angle_as_laid_between_film_shortest_in_plane_bond_and_face_shortest_repeat_degrees": 0.0, "k_mesh": [5, 1, 1], "electron_barrier_with_HSE06_edges_eV": 2.81, "ceramic_HSE06_gap_on_its_mesh_eV": 6.14, "barrier_range_over_the_middle_atoms_eV": 0.37, "barrier_definition": "The bulk's HSE06 conduction edge, lined up on the electrostatic potential at the slab's middle atoms, less the slab's r²SCAN+rVV10 Fermi level. The range is the span of those atoms' line-ups. That span is between single sites of a thin, relaxed slab, and isn't the mean's error. In 173 test designs the innermost atoms alone moved the mean by at most about 0.25 eV.", "bulk_HSE06_and_r2SCAN_edges_seconds_on_16_CPUs": 103, "crystals": ["HfO₂ is indexed in Pca21, with a = 5.230 Å, b = 5.018 Å, c = 5.045 Å, as DFT relaxed it. It started from the Materials Project's entry mp-685097, which PET-MAD relaxed first."], "structure_relaxed_by_PET_MAD": {"cell_angstrom": [[0.0, 5.045, 0.0], [-21.745, 0.0, 0.0], [0.0, 0.0, 28.694]], "elements": ["O", "O", "O", "O", "O", "O", "O", "O", "O", "Hf", "Hf", "Hf", "Hf", "Hf", "Hf", "O", "O", "O", "O", "O", "O", "Hf", "Hf", "Hf", "Hf", "Hf", "Hf", "O", "O", "O", "O", "O", "O", "O", "O", "O", "O", "O", "O", "O", "O", "O", "O", "O", "O", "Hf", "Hf", "Hf", "Hf", "Hf", "Hf", "O", "O", "O", "O", "O", "O", "Hf", "Hf", "Hf", "Hf", "Hf", "Hf", "O", "O", "O", "O", "O", "O", "O", "O", "O", "O", "O", "O", "O", "O", "O", "O", "O", "O", "Hf", "Hf", "Hf", "Hf", "Hf", "Hf", "O", "O", "O", "O", "O", "O", "Hf", "Hf", "Hf", "Hf", "Hf", "Hf", "O", "O", "O", "O", "O", "O", "O", "O", "O", "Cu", "Cu", "Cu", "Cu", "Cu", "Cu", "Cu", "Cu", "Cu", "Cu", "Cu", "Cu", "Cu", "Cu", "Cu", "Cu", "Cu", "Cu", "Cu", "Cu", "Cu", "Cu", "Cu", "Cu", "Cu", "Cu", "Cu", "Cu", "Cu", "Cu", "Cu", "Cu", "Cu", "Cu", "Cu", "Cu", "Cu", "Cu", "Cu", "Cu", "Cu", "Cu", "Cu", "Cu", "Cu", "Cu", "Cu", "Cu", "Cu", "Cu", "Cu", "Cu", "Cu", "Cu", "Cu", "Cu", "Cu", "Cu", "Cu", "Cu", "Cu", "Cu", "Cu", "Cu", "Cu", "Cu", "Cu", "Cu", "Cu", "Cu", "Cu", "Cu", "Cu", "Cu", "Cu", "Cu", "Cu", "Cu", "Cu", "Cu"], "positions_angstrom": [[-2.454, 1.201, 5.5], [-9.702, 1.201, 5.5], [-16.951, 1.201, 5.5], [-6.848, 3.395, 5.515], [-14.096, 3.395, 5.515], [-21.344, 3.395, 5.515], [-2.361, 3.814, 5.672], [-9.609, 3.814, 5.672], [-16.857, 3.814, 5.672], [-4.039, 0.007, 5.947], [-11.287, 0.007, 5.947], [-18.536, 0.007, 5.947], [-0.706, 4.972, 5.973], [-7.954, 4.972, 5.973], [-15.202, 4.972, 5.973], [-5.944, 0.827, 6.04], [-13.192, 0.827, 6.04], [-20.44, 0.827, 6.04], [-4.441, 3.233, 6.796], [-11.689, 3.233, 6.796], [-18.938, 3.233, 6.796], [-2.484, 2.509, 7.228], [-9.733, 2.509, 7.228], [-16.981, 2.509, 7.228], [-6.286, 2.542, 7.247], [-13.534, 2.542, 7.247], [-20.783, 2.542, 7.247], [-0.796, 1.267, 7.596], [-8.044, 1.267, 7.596], [-15.292, 1.267, 7.596], [-3.631, 0.718, 7.706], [-10.879, 0.718, 7.706], [-18.128, 0.718, 7.706], [-0.757, 3.81, 7.702], [-8.005, 3.81, 7.702], [-15.253, 3.81, 7.702], [-5.897, 1.255, 9.059], [-13.146, 1.255, 9.059], [-20.394, 1.255, 9.059], [-3.083, 3.217, 9.101], [-10.331, 3.217, 9.101], [-17.579, 3.217, 9.101], [-5.81, 3.787, 9.154], [-13.059, 3.787, 9.154], [-20.307, 3.787, 9.154], [-0.362, 0.016, 9.394], [-7.61, 0.016, 9.394], [-14.859, 0.016, 9.394], [-4.152, 5.023, 9.566], [-11.4, 5.023, 9.566], [-18.649, 5.023, 9.566], [-2.184, 0.693, 9.977], [-9.432, 0.693, 9.977], [-16.68, 0.693, 9.977], [-0.685, 3.235, 10.449], [-7.921, 3.229, 10.444], [-15.172, 3.235, 10.433], [-5.976, 2.503, 10.844], [-13.226, 2.516, 10.837], [-20.471, 2.508, 10.832], [-2.498, 2.505, 11.006], [-9.749, 2.518, 10.987], [-16.991, 2.535, 10.985], [-4.32, 1.242, 11.252], [-11.57, 1.256, 11.236], [-18.81, 1.263, 11.237], [-7.049, 0.71, 11.307], [-14.291, 0.731, 11.291], [-21.551, 0.714, 11.301], [-4.206, 3.763, 11.342], [-11.46, 3.775, 11.323], [-18.707, 3.783, 11.327], [-2.167, 1.238, 12.743], [-9.426, 1.244, 12.706], [-16.643, 1.307, 12.701], [-6.494, 3.219, 12.742], [-13.741, 3.284, 12.713], [-20.993, 3.221, 12.707], [-2.054, 3.746, 12.841], [-9.304, 3.76, 12.778], [-16.538, 3.815, 12.777], [-3.843, -0.048, 13.084], [-11.106, -0.02, 13.049], [-18.31, 0.012, 13.046], [-0.361, 4.986, 13.122], [-7.63, 4.981, 13.119], [-14.865, 5.065, 13.125], [-5.652, 0.654, 13.665], [-12.892, 0.721, 13.651], [-20.133, 0.662, 13.62], [-4.162, 3.232, 14.266], [-11.4, 3.255, 14.178], [-18.647, 3.291, 14.186], [-2.178, 2.427, 14.51], [-9.462, 2.435, 14.442], [-16.689, 2.522, 14.455], [-6.074, 2.444, 14.568], [-13.298, 2.539, 14.539], [-20.505, 2.458, 14.514], [-0.492, 1.224, 14.721], [-7.8, 1.22, 14.704], [-15.009, 1.363, 14.683], [-3.218, 0.694, 14.978], [-10.48, 0.698, 14.962], [-17.669, 0.768, 14.916], [-0.408, 3.681, 14.918], [-7.771, 3.676, 14.924], [-14.962, 3.819, 14.902], [-17.259, 3.372, 17.158], [-17.322, 5.892, 16.896], [-19.471, 4.7, 17.02], [-21.651, 3.522, 16.955], [-19.47, 7.251, 17.118], [-21.643, 6.044, 16.924], [-23.822, 4.754, 17.026], [-25.933, 3.457, 16.96], [-23.808, 7.307, 17.255], [-25.902, 6.008, 16.773], [-28.032, 4.746, 17.046], [-30.178, 3.516, 16.955], [-27.997, 7.248, 17.244], [-30.158, 6.053, 16.962], [-32.407, 4.791, 16.77], [-34.569, 3.403, 17.161], [-32.407, 7.307, 17.071], [-34.594, 5.949, 17.099], [-15.03, 4.542, 16.86], [-15.046, 7.083, 17.056], [-15.744, 3.41, 19.071], [-15.798, 5.892, 19.008], [-17.96, 4.7, 19.081], [-20.136, 3.465, 19.089], [-17.94, 7.176, 19.11], [-20.138, 5.956, 19.074], [-22.295, 4.741, 19.039], [-24.468, 3.513, 19.134], [-22.255, 7.252, 19.098], [-24.462, 5.973, 19.123], [-26.612, 4.751, 19.028], [-28.805, 3.489, 19.124], [-26.56, 7.242, 19.115], [-28.818, 5.97, 19.12], [-30.98, 4.742, 18.974], [-33.112, 3.501, 19.09], [-30.943, 7.264, 19.038], [-33.127, 5.976, 19.079], [-35.36, 4.709, 19.085], [-35.334, 7.21, 19.124], [-14.299, 3.454, 21.138], [-14.299, 5.976, 21.138], [-16.474, 4.715, 21.138], [-18.648, 3.454, 21.138], [-16.474, 7.238, 21.138], [-18.648, 5.976, 21.138], [-20.823, 4.715, 21.138], [-22.997, 3.454, 21.138], [-20.823, 7.238, 21.138], [-22.997, 5.976, 21.138], [-25.172, 4.715, 21.138], [-27.346, 3.454, 21.138], [-25.172, 7.238, 21.138], [-27.346, 5.976, 21.138], [-29.52, 4.715, 21.138], [-31.695, 3.454, 21.138], [-29.52, 7.238, 21.138], [-31.695, 5.976, 21.138], [-33.869, 4.715, 21.138], [-33.869, 7.238, 21.138], [-17.198, 3.454, 23.194], [-17.198, 5.976, 23.194], [-19.373, 4.715, 23.194], [-21.547, 3.454, 23.194], [-19.373, 7.238, 23.194], [-21.547, 5.976, 23.194], [-23.722, 4.715, 23.194], [-25.896, 3.454, 23.194], [-23.722, 7.238, 23.194], [-25.896, 5.976, 23.194], [-28.071, 4.715, 23.194], [-30.245, 3.454, 23.194], [-28.071, 7.238, 23.194], [-30.245, 5.976, 23.194], [-32.42, 4.715, 23.194], [-34.594, 3.454, 23.194], [-32.42, 7.238, 23.194], [-34.594, 5.976, 23.194], [-15.024, 4.715, 23.194], [-15.024, 7.238, 23.194]]}, "structure_relaxed_by_DFT": {"cell_angstrom": [[0.0, 5.045, 0.0], [-21.745, 0.0, 0.0], [0.0, 0.0, 28.694]], "elements": ["O", "O", "O", "O", "O", "O", "O", "O", "O", "Hf", "Hf", "Hf", "Hf", "Hf", "Hf", "O", "O", "O", "O", "O", "O", "Hf", "Hf", "Hf", "Hf", "Hf", "Hf", "O", "O", "O", "O", "O", "O", "O", "O", "O", "O", "O", "O", "O", "O", "O", "O", "O", "O", "Hf", "Hf", "Hf", "Hf", "Hf", "Hf", "O", "O", "O", "O", "O", "O", "Hf", "Hf", "Hf", "Hf", "Hf", "Hf", "O", "O", "O", "O", "O", "O", "O", "O", "O", "O", "O", "O", "O", "O", "O", "O", "O", "O", "Hf", "Hf", "Hf", "Hf", "Hf", "Hf", "O", "O", "O", "O", "O", "O", "Hf", "Hf", "Hf", "Hf", "Hf", "Hf", "O", "O", "O", "O", "O", "O", "O", "O", "O", "Cu", "Cu", "Cu", "Cu", "Cu", "Cu", "Cu", "Cu", "Cu", "Cu", "Cu", "Cu", "Cu", "Cu", "Cu", "Cu", "Cu", "Cu", "Cu", "Cu", "Cu", "Cu", "Cu", "Cu", "Cu", "Cu", "Cu", "Cu", "Cu", "Cu", "Cu", "Cu", "Cu", "Cu", "Cu", "Cu", "Cu", "Cu", "Cu", "Cu", "Cu", "Cu", "Cu", "Cu", "Cu", "Cu", "Cu", "Cu", "Cu", "Cu", "Cu", "Cu", "Cu", "Cu", "Cu", "Cu", "Cu", "Cu", "Cu", "Cu", "Cu", "Cu", "Cu", "Cu", "Cu", "Cu", "Cu", "Cu", "Cu", "Cu", "Cu", "Cu", "Cu", "Cu", "Cu", "Cu", "Cu", "Cu", "Cu", "Cu"], "positions_angstrom": [[-2.454, 1.201, 5.5], [-9.702, 1.201, 5.5], [-16.951, 1.201, 5.5], [-6.848, 3.395, 5.515], [-14.096, 3.395, 5.515], [-21.344, 3.395, 5.515], [-2.361, 3.814, 5.672], [-9.609, 3.814, 5.672], [-16.857, 3.814, 5.672], [-4.039, 0.007, 5.947], [-11.287, 0.007, 5.947], [-18.536, 0.007, 5.947], [-0.706, 4.972, 5.973], [-7.954, 4.972, 5.973], [-15.202, 4.972, 5.973], [-5.944, 0.827, 6.04], [-13.192, 0.827, 6.04], [-20.44, 0.827, 6.04], [-4.441, 3.233, 6.796], [-11.689, 3.233, 6.796], [-18.938, 3.233, 6.796], [-2.484, 2.509, 7.228], [-9.733, 2.509, 7.228], [-16.981, 2.509, 7.228], [-6.286, 2.542, 7.247], [-13.534, 2.542, 7.247], [-20.783, 2.542, 7.247], [-0.796, 1.267, 7.596], [-8.044, 1.267, 7.596], [-15.292, 1.267, 7.596], [-3.631, 0.718, 7.706], [-10.879, 0.718, 7.706], [-18.128, 0.718, 7.706], [-0.757, 3.81, 7.702], [-8.005, 3.81, 7.702], [-15.253, 3.81, 7.702], [-5.897, 1.255, 9.059], [-13.146, 1.255, 9.059], [-20.394, 1.255, 9.059], [-3.083, 3.217, 9.101], [-10.331, 3.217, 9.101], [-17.579, 3.217, 9.101], [-5.81, 3.787, 9.154], [-13.059, 3.787, 9.154], [-20.307, 3.787, 9.154], [-0.362, 0.016, 9.394], [-7.61, 0.016, 9.394], [-14.859, 0.016, 9.394], [-4.152, 5.023, 9.566], [-11.4, 5.023, 9.566], [-18.649, 5.023, 9.566], [-2.184, 0.693, 9.977], [-9.432, 0.693, 9.977], [-16.68, 0.693, 9.977], [-0.684, 3.219, 10.42], [-7.922, 3.212, 10.415], [-15.172, 3.219, 10.407], [-5.978, 2.506, 10.844], [-13.224, 2.518, 10.838], [-20.47, 2.511, 10.833], [-2.496, 2.514, 11.006], [-9.747, 2.521, 10.991], [-16.989, 2.539, 10.99], [-4.322, 1.248, 11.238], [-11.572, 1.255, 11.228], [-18.813, 1.265, 11.228], [-7.037, 0.695, 11.291], [-14.279, 0.715, 11.279], [-21.536, 0.701, 11.288], [-4.206, 3.766, 11.328], [-11.461, 3.772, 11.309], [-18.707, 3.784, 11.319], [-2.159, 1.241, 12.711], [-9.41, 1.238, 12.676], [-16.636, 1.3, 12.677], [-6.494, 3.219, 12.719], [-13.745, 3.276, 12.695], [-20.995, 3.219, 12.689], [-2.044, 3.751, 12.81], [-9.294, 3.751, 12.754], [-16.527, 3.808, 12.757], [-3.843, -0.034, 13.072], [-11.098, -0.024, 13.045], [-18.306, 0.012, 13.044], [-0.364, 4.991, 13.12], [-7.636, 4.985, 13.118], [-14.867, 5.063, 13.119], [-5.658, 0.656, 13.641], [-12.892, 0.703, 13.646], [-20.131, 0.654, 13.617], [-4.158, 3.231, 14.208], [-11.395, 3.209, 14.116], [-18.642, 3.264, 14.139], [-2.178, 2.445, 14.485], [-9.457, 2.433, 14.431], [-16.684, 2.523, 14.446], [-6.06, 2.444, 14.544], [-13.288, 2.527, 14.519], [-20.503, 2.454, 14.498], [-0.502, 1.238, 14.696], [-7.796, 1.226, 14.693], [-15.009, 1.364, 14.661], [-3.229, 0.708, 14.929], [-10.449, 0.644, 14.897], [-17.653, 0.747, 14.883], [-0.407, 3.695, 14.894], [-7.757, 3.682, 14.891], [-14.952, 3.822, 14.883], [-17.228, 3.384, 17.121], [-17.288, 5.904, 16.857], [-19.428, 4.705, 17.003], [-21.602, 3.528, 16.919], [-19.428, 7.258, 17.085], [-21.592, 6.043, 16.928], [-23.769, 4.737, 17.009], [-25.882, 3.448, 16.945], [-23.755, 7.291, 17.21], [-25.86, 5.99, 16.75], [-28.001, 4.739, 17.025], [-30.154, 3.529, 16.915], [-27.962, 7.248, 17.202], [-30.129, 6.064, 16.938], [-32.379, 4.816, 16.747], [-34.537, 3.429, 17.117], [-32.372, 7.33, 17.048], [-34.57, 5.976, 17.07], [-14.998, 4.56, 16.833], [-15.02, 7.103, 17.003], [-15.728, 3.424, 19.03], [-15.778, 5.911, 18.958], [-17.939, 4.707, 19.039], [-20.123, 3.469, 19.046], [-17.927, 7.189, 19.067], [-20.118, 5.965, 19.037], [-22.277, 4.741, 19.004], [-24.456, 3.502, 19.087], [-22.244, 7.258, 19.062], [-24.449, 5.974, 19.071], [-26.595, 4.747, 18.998], [-28.794, 3.486, 19.074], [-26.551, 7.238, 19.074], [-28.801, 5.974, 19.07], [-30.965, 4.75, 18.939], [-33.107, 3.51, 19.053], [-30.93, 7.271, 19.005], [-33.115, 5.989, 19.035], [-35.345, 4.718, 19.036], [-35.328, 7.226, 19.074], [-14.313, 3.459, 21.081], [-14.313, 5.981, 21.081], [-16.487, 4.72, 21.081], [-18.662, 3.459, 21.081], [-16.487, 7.242, 21.081], [-18.662, 5.981, 21.081], [-20.836, 4.72, 21.081], [-23.011, 3.459, 21.081], [-20.836, 7.242, 21.081], [-23.011, 5.981, 21.081], [-25.185, 4.72, 21.081], [-27.36, 3.459, 21.081], [-25.185, 7.242, 21.081], [-27.36, 5.981, 21.081], [-29.534, 4.72, 21.081], [-31.709, 3.459, 21.081], [-29.534, 7.242, 21.081], [-31.709, 5.981, 21.081], [-33.883, 4.72, 21.081], [-33.883, 7.242, 21.081], [-17.212, 3.459, 23.137], [-17.212, 5.981, 23.137], [-19.387, 4.72, 23.137], [-21.561, 3.459, 23.137], [-19.387, 7.242, 23.137], [-21.561, 5.981, 23.137], [-23.736, 4.72, 23.137], [-25.91, 3.459, 23.137], [-23.736, 7.242, 23.137], [-25.91, 5.981, 23.137], [-28.085, 4.72, 23.137], [-30.259, 3.459, 23.137], [-28.085, 7.242, 23.137], [-30.259, 5.981, 23.137], [-32.434, 4.72, 23.137], [-34.608, 3.459, 23.137], [-32.434, 7.242, 23.137], [-34.608, 5.981, 23.137], [-15.038, 4.72, 23.137], [-15.038, 7.242, 23.137]]}, "run_times": ["search of a film's placings with PET-MAD (188 atoms): 125 s on 16 vCPUs (AMD EPYC).", "r²SCAN+rVV10 relaxation of a slab, 5 runs (80 to 188 atoms): 146 to 1,161 s each on 16 vCPUs (AMD EPYC, Intel Xeon).", "r²SCAN+rVV10 levels of a slab (188 atoms): 175 s on 16 vCPUs (AMD EPYC)."]}